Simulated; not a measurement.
{"formula": "CsTiSnBr6", "space_group": "C2", "property": "magnetic ground state among collinear orders", "method": {"name": "r²SCAN+U+rVV10 (U = 1.4 eV on Ti)", "program": "dft", "known_error": "On oxides and halides with a U in our tests, it told rightly whether a magnet has a net moment or is an antiferromagnet in 158 of 184, missed measured ordered moments by 0.3 μB on average, and gave an order to 10 of 11 that really have none. Its competing phases and elements may have used any of our builds. Put on one zero, their energies agreed within 0.13 meV per atom in nine of ten, but about one magnetic run in fifty ended in another state."}, "notes": ["The moments are spins alone, and a site's is that within a sphere whose radius is about 0.4 of its atom's shortest bond.", "The values with spin–orbit coupling rest on a further run, with no atom moved and the spins started along c. All the others leave it out.", "In our tests on five chlorides and bromides, the gap in r²SCAN with a U was up to 1.5 eV too narrow.", "A U can give moments to a compound with one d electron that really has none, as it does the metal SrVO₃, and VO₂, whose ions really pair.", "With a U, an order of the d orbitals can distort a crystal far more than it really does."], "caution": "Some of these results are doubtful; see the notes after them.", "values": {"magnetic_order": "ferromagnetic", "kind_of_order_is_decided_in_this_method": false, "net_moment_μB_per_formula_unit": 1.0, "magnetisation_T": 0.034, "site_moments_μB": {"Ti": 0.88}, "with_spin_orbit": {"sizes_of_spin_moments_μB": {"Ti": 0.88}, "net_spin_moment_μB_per_formula_unit": 1.0}, "without_it_on_the_same_k_points": {"sizes_of_spin_moments_μB": {"Ti": 0.88}, "net_spin_moment_μB_per_formula_unit": 1.0}, "list_of_orders": [{"order": "parallel spins", "energy_meV_per_magnetic_atom": 0}, {"order": "spins opposed in none of the Ti–Ti pairs at 7.02 Å and all at 7.44 Å", "energy_meV_per_magnetic_atom": 0.1}, {"order": "spins opposed in half of the Ti–Ti pairs at 7.02 Å and none at 7.44 Å", "energy_meV_per_magnetic_atom": 0.3}, {"order": "spins opposed in half of the Ti–Ti pairs at 7.02 Å and all at 7.44 Å", "energy_meV_per_magnetic_atom": 0.3}, {"order": "spins opposed in all of the Ti–Ti pairs at 7.02 Å and all at 7.44 Å", "energy_meV_per_magnetic_atom": 0.7}]}, "structure": {"cell": {"a": 7.874, "b": 11.616, "c": 7.438, "beta": 93.09}, "sites": [["Cs", "2a", 0, 0, 0], ["Ti", "2b", 0, 0.3382, 0.5], ["Sn", "2b", 0, 0.6926, 0.5], ["Br", "4c", 0.1456, 0.5048, 0.6923], ["Br", "4c", 0.1854, 0.1917, 0.6979], ["Br", "4c", 0.2246, 0.3291, 0.265]], "relaxed_in": "r²SCAN+U+rVV10 (U = 1.4 eV on Ti)", "starting_structure": "a calculated one from the Alexandria database"}, "ground_state": {"method": "r²SCAN+U+rVV10", "program": "dft", "energy_above_hull_meV_per_atom": 66}, "notes_on_the_results": {"notes": ["By their coarse meshes of k-points, the list's energies can be several meV off.", "The crystal's relaxation moved far from the starting structure.", "The crystal's relaxation began in space group P312 with 9 atoms in the primitive cell, and didn't keep that symmetry.", "The magnetic order is undecided, since the lowest states are too close to rank with confidence. One of them has opposed spins and no net moment, and the values are for another. The spins lie 7.0 Å or more apart and hardly couple, so they would be paramagnetic at all but the lowest temperatures.", "This is the lowest state found from 11 collinear starts. The list's distances and energies, per Ti, are from rougher runs with fewer k-points, on the structure relaxed from parallel spins. With the full k-points, and relaxed only where that promised a gain, the best other state lies 0.1 meV per Ti higher. In the rougher runs, an opposed order at +0.3 meV per Ti has a gap in r²SCAN+U+rVV10 that is 0.08 eV wider than parallel spins'. The list leaves out further states, from +0.7 up.", "The electrons with a U may settle in several states, and this is the lowest that a search found in this cell. The orbitals with a U have less symmetry than the starting structure, and the atoms were free to follow. A run that starts from free atoms' orbitals, with high parallel spins, ends instead in another insulating state. That lies 3 meV per atom above the lowest state that a search of the orbitals finds, with both on a starting guess that a learned potential had relaxed and DFT hadn't."]}}